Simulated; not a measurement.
{"formula": "CaSi2", "space_group": "R-3m", "property": "dilute substitutional solute", "of": {"solute": "Ru"}, "method": {"name": "r²SCAN supercell, relaxed in a fixed cell and corrected for its strain", "program": "dft", "known_error": "In pure non-magnetic metals, plain r²SCAN missed 22 measured heats of solution by 0.13 eV on average and up to 0.5, 32 changes of volume by 0.6 Å³ and up to 3.8, with transition metals' the worst, and 18 bindings with a vacancy by 0.07 eV and up to 0.2, and all three heats at saturation were 0.3 to 0.7 eV too high; no compound was checked."}, "notes": ["One atom of Ru took the place of one of Si or Ca in a supercell of 48 atoms that repeats every 10.3 Å, and the atoms were relaxed in the fixed cell. Each of two unlike sites was calculated.", "Only the kinds of vacancy beside the solute were calculated, and the host's commonest may be another."], "structure": {"cell": {"a": 3.837, "c": 15.823}, "sites": [["Ca", "3a", 0, 0, 0], ["Si", "6c", 0, 0, 0.197]], "relaxed_in": "r²SCAN", "starting_structure": "a calculated one from the Materials Project"}, "values": {"replaces": "Si", "heat_of_solution_from_its_element_eV": 1.25, "chemical_potential_of_the_replaced_atom_for_that_heat_from_its_element_eV": -0.07, "heat_of_solution_at_saturation_eV": 2.81, "change_of_volume_Å3_per_solute_atom": -0.6, "strongest_binding_with_a_neighbouring_vacancy_eV": 1.47, "that_vacancy_is_of": "Si"}, "ground_state": {"method": "r²SCAN", "program": "dft", "energy_above_hull_meV_per_atom": 0, "magnetic_order": "none"}, "notes_on_the_results": {"notes": ["Its heat of solution on Si is 1.25 eV, counted from hcp Ru (space group P6_3/mmc). That is for the growth of the host that favours the solute most, with a chemical potential, counted from the element at 0 K, of −0.07 eV for Si, in equilibrium with solid Ca₃Si₄ from the Materials Project. The heat would be 1.63 eV on Ca, in the growth that favours each. So those differences needn't be site preferences. The Ru prefers the site of Si to that of Ca by 0.52 eV where the host is grown poorest in Si, and the site of Si to that of Ca by 0.32 eV where it is poorest in Ca. At saturation the heat on Si is 2.81 eV, with chemical potentials, counted from the elements at 0 K, of −1.56 eV for Ru and −0.07 eV for Si, in equilibrium with solid Ca₃Si₄ from the Materials Project and solid RuSi₂ from the Materials Project. The higher the heat at saturation, the less dissolves.", "With the Ru on Si, relaxing moves the nearest atoms: 3 Si by 0.02 Å inwards. The Ru ends 0.12 Å off the site, and as nearest neighbours has 3 Si at 2.35 Å. By the cell's stress and the host's bulk modulus, each atom of Ru would shrink the crystal by 0.6 Å³, or 3% of a mean atom's volume. The Ru has next to no moment.", "On Ca the Ru would change the volume by −13.7 Å³, ends 0.80 Å off the site, has a moment of 0.84 μB, and has 4 Si at 2.45 to 2.48 Å.", "Its binding energy with a vacancy of Si at 2.41 Å is 1.47 eV, so they attract. There the Ru, which is on Si, moves 1.21 Å towards the empty site, which is 50% of the way. That is counted from the solute and the vacancy in cells of their own, with every cell corrected for its strain.", "No site between the atoms was calculated. Each cell was relaxed again after the Ru, or a lone vacancy's neighbour, had been pushed 0.3 Å off its place, so that no symmetry could hold it. That lowered the cell's energy by 0.43 eV for the lone Ru on Ca, and the results above are for that form. A lower form may still have been missed. Zero-point motion and the entropy of vibrations are left out."]}, "run_times": {"this_property": ["Choice of a supercell: 4 s on 16 vCPUs (AMD EPYC).", "r²SCAN single point (3 atoms, 2,800 k-points): 15 s on 16 vCPUs (AMD EPYC).", "r²SCAN single point, 11 runs: from 14 s (3 atoms, 2,800 k-points) to 7.1 min (48 atoms, 175 k-points, spin-polarised) on 16 vCPUs (AMD EPYC), summing to 16 min.", "r²SCAN relaxation in a fixed cell, 14 runs (3×3×3 k-mesh): from 10 s (48 atoms, 4 steps) to 2.2 min (48 atoms, spin-polarised, 7 steps) on 16 vCPUs (AMD EPYC), summing to 10 min.", "Together these used 7.1 vCPU-hours.", "Its runs, timed or not, include those on the perfect crystal, but not any shared ones behind its elements' energies and its competing phases."]}}